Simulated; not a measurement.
{"formula": "Li3PtO4", "space_group": "P2/c", "property": "relaxed structure and formation energy", "method": {"name": "r²SCAN", "program": "our DFT code", "known_error": "On oxides and halides in our tests, it missed measured formation enthalpies by 0.07 eV per atom and volumes by 1% on average. Its competing phases and elements may have used any of our builds. Put on one zero, their energies agreed within 0.13 meV per atom in nine of ten, but about one magnetic run in fifty ended in another state."}, "notes": ["A learned potential took the relaxation's first steps, and DFT finished it. No distortion of lower symmetry was looked for, except any that an order of spins or orbitals brings, so the crystal may be unstable against one.", "The values with spin–orbit coupling rest on a further run, with no atom moved and the spins started along c. All the others leave it out. In our tests on six compounds, our DFT code and VASP differed by 0.01 eV per atom on average in the coupling's effect on the formation energy.", "The hull is built from a list of measured and predicted phases of these elements, in the same method. Most of those were relaxed by a learned potential and then loosely by DFT, which in a few left the potential's cell as it was.", "In our tests the cohesive energies of 22 transition metals missed by 0.4 eV per atom on average, and a compound carries its elements' errors in proportion.", "A label such as Li1 counts that element's sites, in the structure's order.", "The formation energy is relative to bcc Li, fcc Pt and O₂ molecules.", "Our list of phases has no other structure of this formula, so none was compared.", "Its two gaps alone don't show whether spin–orbit coupling has inverted the bands.", "Without a U, r²SCAN can turn an insulating oxide or halide with moments into a metal.", "r²SCAN can give a metal moments that are too large, or that the real one lacks, and can choose the wrong order."], "caution": "Some of these results are doubtful; see the notes after them.", "structure": {"cell": {"a": 5.064, "b": 5.862, "c": 5.158, "beta": 110.14}, "sites": [["Li", "2e", 0, 0.0966, 0.25], ["Li", "2e", 0, 0.6369, 0.25], ["Li", "2f", 0.5, 0.8853, 0.25], ["Pt", "2f", 0.5, 0.366, 0.25], ["O", "4g", 0.2562, 0.1386, 0.0144], ["O", "4g", 0.2724, 0.3842, 0.5025]], "relaxed_in": "r²SCAN", "before_relaxation": {"source": "a calculated one from the Open Quantum Materials Database", "space_group": "P2/c", "cell": {"a": 5.076, "b": 5.908, "c": 5.168, "beta": 110.19}, "sites": [["Li", "2e", 0, 0.098, 0.25], ["Li", "2e", 0, 0.6393, 0.25], ["Li", "2f", 0.5, 0.8847, 0.25], ["Pt", "2f", 0.5, 0.3649, 0.25], ["O", "4g", 0.2546, 0.1335, 0.0134], ["O", "4g", 0.268, 0.3856, 0.4992]]}}, "values": {"formation_energy_eV_per_atom": -1.495, "energy_above_hull_meV_per_atom": 8, "cohesive_energy_eV_per_atom": 4.22, "band_gap_eV": 0.0, "states_at_fermi_level_per_eV_per_atom": 0.17, "unenhanced_sommerfeld_coefficient_mJ_per_K2_per_mol_of_atoms": 0.4, "density_g_per_cm3": 6.47, "volume_Å3_per_atom": 8.98, "magnetic_order": "antiferromagnetic", "kind_of_order_is_decided_in_this_method": false, "net_moment_μB_per_formula_unit": 0.0, "formation_energy_with_spin_orbit_eV_per_atom": -1.514, "band_gap_with_spin_orbit_eV": 0.07, "dimensions_of_bonding": 3, "is_polar": false, "nearest_neighbours_Å": {"Pt–O": 1.94, "Li–O": 2.01}, "neighbours": {"Li1": "6 O (2 at 2.06, 2 at 2.08 and 2 at 2.28 Å) [LiO₆ octahedron, uneven bonds, angles 83 to 96°]", "Li2": "6 O (2 at 2.01, 2 at 2.13 and 2 at 2.18 Å) [LiO₆ octahedron, angles 85 to 98°]", "Li3": "6 O (2 at 2.04, 2 at 2.11 and 2 at 2.14 Å) [LiO₆ octahedron, angles 83 to 95°]", "Pt": "6 O (2 at 1.94 and 4 at 2.02 Å) [PtO₆ octahedron, angles 83 to 93°]", "O1": "1 Pt at 1.94 Å and 5 Li at 2.01 to 2.14 Å", "O2": "2 Pt at 2.02 Å and 4 Li at 2.11 to 2.28 Å"}, "shortest_distances_of_other_pairs_Å": {"Li–Li": 2.69, "Li–Pt": 2.82, "Pt–Pt": 3.02}, "lowest_mixture_of_other_formulas": [{"formula": "Li2PtO3", "space_group": "C2", "share_of_atoms": 0.75, "formation_energy_eV_per_atom": -1.495, "structure_is_from": "the Materials Project"}, {"formula": "Li2O2", "space_group": "P6_3/mmc", "share_of_atoms": 0.25, "formation_energy_eV_per_atom": -1.528, "structure_is_from": "the Materials Project"}], "energy_above_that_mixture_meV_per_atom": 8}, "notes_on_the_results": {"notes": ["The states at the Fermi level are averaged over about 0.1 eV. Its bands overlap so little that this average may be what gives it most of them, so they and the Sommerfeld coefficient are only rough.", "Through its 6 O, Li1 shares edges with 10 Li and 2 Pt, and corners with 2 Li (Li–O–Li 169°) and 4 Pt. Through its 6 O, Li2 shares edges with 8 Li and 4 Pt, and corners with 4 Li (Li–O–Li 174°) and 2 Pt. Through its 6 O, Li3 shares edges with 8 Li and 4 Pt, and corners with 6 Li (Li–O–Li 169 to 174°). Through its 6 O, Pt shares edges with 10 Li and 2 Pt, and corners with 6 Li.", "The relaxed crystal is itself among the listed phases, one from OQMD.", "The magnetic order is undecided, since the lowest states are too close to rank with confidence.", "It has no gap, as the valence and conduction bands overlap, by at least 0.04 eV."]}, "run_times": {"relaxation_and_ground_state": ["The learned potential PET-MAD, first guess at the structure, which DFT may not use (16 atoms): 12 s on 4 vCPUs (Intel Xeon).", "Our DFT code, r²SCAN single point, 2 runs (16 atoms): 16 s (192 k-points, light settings) and 25 s (60 k-points, spin-polarised) on 4 vCPUs (Intel Xeon).", "Our DFT code, r²SCAN single point, 21 runs (spin-polarised): from 5 s (32 atoms, 112 k-points, light settings) to 56 s (32 atoms, 288 k-points) on 16 vCPUs, summing to 5.4 min.", "Our DFT code, r²SCAN relaxation, 2 runs (spin-polarised): 14 s (16 atoms, 280 k-points, 8 steps) and 36 s (32 atoms, 144 k-points, 5 steps) on 16 vCPUs.", "Our DFT code, r²SCAN single point with band energies, 2 runs (32 atoms, 288 k-points, spin-polarised): 43 s (bands at 10 k-points) and 89 s (bands at 261 k-points) on 16 vCPUs (Intel Xeon).", "Our DFT code, r²SCAN single point with density of states (32 atoms, 75 k-points, 600-point k-mesh for the density of states, spin-polarised): 20 s on 16 vCPUs (AMD EPYC).", "Our DFT code, r²SCAN+SOC single point with density of states (32 atoms, 75 k-points, 600-point k-mesh for the density of states): 16 min on 16 vCPUs (Intel Xeon).", "Our DFT code, r²SCAN+SOC single point with band energies, 2 runs (32 atoms, 75 k-points): 23 s (bands at 12 k-points) and 57 s (with a search for the band edges over many further k-points) on 16 vCPUs.", "Together these used 7.1 vCPU-hours."]}}